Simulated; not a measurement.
{"formula": "Y4MgAgAl2", "space_group": "R-3m", "property": "orbital make-up of the electronic states", "method": {"name": "r²SCAN, with Löwdin's projections of the states", "program": "our DFT code", "known_error": "In our tests on 61 crystals, our DFT code and VASP agreed within 0.05 eV on a centre and 1 point on a share nine times in ten, but another choice of orbitals often changes a share by 10 to 60% of itself, and typically moves a centre by 0.1 eV, or by 0.3 for an early metal's d and 0.7 for a metal's p."}, "notes": ["Our DFT code projects the states on free atoms' orbitals, made orthogonal by Löwdin's method, and our own script averages over energy, so counts and shares are approximate.", "A shell's centre is the mean energy of the middle 80% of its filled states, over all its element's atoms, and its marks are the means around their 10% and 90% points. Its count includes its share of the bonds, so a formally empty shell has one too.", "Energies are from the Fermi level, and states are counted down to −12 eV, or −17 for Y 4d and Al 3p. A shell may have gaps between its marks, so its centre is a mean and needn't be a level. Weight in a distant band can pull a mark far out, and the centre too.", "Densities of states are of both spins, and are converged to about 5%, except beside narrow peaks and in dips. Those at the Fermi level are averaged over about 0.1 eV, so beside a steep edge they take in its tail.", "The rest of the states lies in shells that aren't named, such as most elements' outer s, or in no orbital, as between the atoms. Most metals' empty p shells aren't projected on, so their neighbours' counts and shares take in part of that weight.", "The d shell of Y is wide enough to take in part of the neighbours' states, so its weight in the filled states and at the Fermi level can be too high."], "structure": {"cell": {"a": 5.174, "c": 25.41}, "sites": [["Y", "6c", 0, 0, 0.1287], ["Y", "6c", 0, 0, 0.3791], ["Mg", "3a", 0, 0, 0], ["Ag", "3b", 0, 0, 0.5], ["Al", "6c", 0, 0, 0.2544]], "relaxed_in": "r²SCAN", "starting_structure": "a calculated one from the Alexandria database"}, "values": {"filled_shells": {"Y 4d": {"electrons_per_atom": 2.2, "centre_eV": -1.74, "lower_mark_eV": -4.5, "upper_mark_eV": -0.2}, "Ag 4d": {"electrons_per_atom": 9.7, "centre_eV": -5.19, "lower_mark_eV": -5.4, "upper_mark_eV": -4.8}, "Al 3p": {"electrons_per_atom": 2.7, "centre_eV": -1.79, "lower_mark_eV": -3.9, "upper_mark_eV": -0.7}}, "states_at_the_fermi_level_per_eV_per_atom": 0.73, "mean_states_per_eV_per_atom_in_ranges_from_the_fermi_level": {"−1.5 to 0 eV": 0.64, "−0.3 to 0 eV": 0.55, "0 to 0.3 eV": 0.7, "0 to 1.5 eV": 0.8}, "shares_at_the_fermi_level_percent": {"Y 4d": 82, "Al 3p": 4, "Ag 4d": 2, "the rest": 11}, "states_at_the_fermi_level_per_eV_per_atom_of_its_element": {"Y 4d": 1.2, "Ag 4d": 0.14, "Al 3p": 0.12}}, "ground_state": {"method": "r²SCAN", "program": "our DFT code", "energy_above_hull_meV_per_atom": 3, "magnetic_order": "none"}, "notes_on_the_results": {"notes": ["Within 1.5 eV of the Fermi level the density of states, per eV and atom and averaged over about 0.1 eV, is highest (1.23) at +1.15 eV. Within 1.5 eV of the Fermi level it is lowest (0.44) at −0.30 eV."]}, "run_times": {"this_property": ["Our DFT code, r²SCAN single point with density of states (8 atoms, 8×8×8 k-mesh, 15×15×15 k-mesh for the density of states): 23 s on 16 vCPUs (AMD EPYC)."]}}